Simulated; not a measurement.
{"material": "Bi(0001) on InTaO₄(010) (wolframite structure)", "family": "metal films on oxides and halides", "design": {"metal": "Bi(0001)", "substrate": "InTaO4(010)"}, "interface": "Bi(0001) on InTaO₄(010) (wolframite structure)", "metal_structure": "α-arsenic", "model": "A clean film on a clean face, at 0 K. It is strained to a common cell with at least six of its atoms to a layer, and never to a smaller one or a multiple of that, even where the two lattices match, so it usually meets the face at many different sites. The work of adhesion is the work to part them, or twice the metal's surface energy if that is less. The contact angle follows from it by the Young–Dupré equation.", "method": "r²SCAN+rVV10 with PAW at 450 eV, in the DFT code. The learned potential PET-MAD searched for the face's reconstruction and the film's placing, and DFT relaxed the lowest that it found, with the ceramic's lower half held and the film's outer layers rigid. There is no dipole correction. Each material's crystal and surface energy, and an insulator's band edges, were calculated once beforehand, and aren't among this design's timed runs.", "check_against_measurements": {"summary": "The work of adhesion was compared with published wetting, mostly read at second hand (Harding 1970, Ogino 1973, Li 1992, Gladkikh 2015, and others). Nearly all is of liquid drops, whose works were divided by 0.78, the median ratio of the liquids' measured tensions to the calculated surface energies. On 46 pairs, changes were 0.73 J/m² off, against 0.84 for predicting none, but changes of substrate alone were no better than predicting none, and Fe, Co and Ni on silica came out about 1 J/m² too low. So the least change is supported only for a change of metal. A single contact angle, fitted to all pairs, does better, at 0.60. Pairs that reacted in the laboratory were left out, though some are allowed here, such as Ti on MgO. The angle was not scored, and the height and the barrier are unchecked. Three pairs that were found later, on Y₂O₃ and BaTiO₃, were missed by 0.4 to 0.6 J/m², and leave those figures nearly as they are. Only 16 of the listed crystals were compared, so the rest are unchecked, as are films of Sb, Bi and compounds.", "properties": {"work of adhesion": {"bar": "missed, with an error in a change of 0.73 J/m² where at most 0.45 was allowed, and 73% of signs right where 80% were needed", "least_change_taken_as_resolved": "0.8 J/m²"}}, "failed": {"a work of adhesion's change between two substrates": "an error in a change of 0.68 J/m², against a bar of 0.45 and 0.60 for predicting no change"}}, "known_limit": "The work to part is the strained film's, while the metal's surface energy is the unstrained one. The contact angle, the cap on the work of adhesion and any interface energy therefore mix the two, and may be biased where the strain changes the film's area by over 5%, as it does in this cell. The size of that bias wasn't calculated.", "warnings": ["To fit the cell, the film is strained by over 7% in one direction, far more than a thick film would hold. The work to part is that strained film's, while the metal's surface energy, which sets the contact angle and caps the work of adhesion, is the unstrained one.", "There is no Hubbard U, and no spin unless the metal is a magnet, so electrons that pass to the oxide's cations are poorly described.", "There is no spin–orbit coupling, which weakens the bonds of metallic bismuth, and lowers the conduction edge of a compound of lead or bismuth."], "work_of_adhesion_J_per_m2": 0.52, "work_to_part_J_per_m2": 0.52, "work_to_part_before_sides_relax_J_per_m2": 0.59, "work_to_part_by_PET_MAD_J_per_m2": 0.24, "given_back_as_sides_relax_J_per_m2": {"film": 0.01, "ceramic": 0.05}, "contact_angle_degrees": 47, "metal_surface_energy_J_per_m2": 0.31, "ceramic_surface_energy_mean_of_both_faces_J_per_m2": 1.17, "first_layer_above_highest_ceramic_atom_angstrom": 2.38, "first_layer_to_nearest_ceramic_atom": {"Bi–O": {"least_angstrom": 2.85, "mean_angstrom": 3.1, "film_atoms": 6, "film_atoms_near_the_least": 5, "near_means_within_angstrom": 0.35}, "Bi–In": {"least_angstrom": 3.24, "mean_angstrom": 3.45, "film_atoms": 6, "film_atoms_near_the_least": 5, "near_means_within_angstrom": 0.35}, "Bi–Ta": {"least_angstrom": 3.93, "mean_angstrom": 4.12, "film_atoms": 6, "film_atoms_near_the_least": 6, "near_means_within_angstrom": 0.35}}, "in_the_top_angstrom_of_a_cell_of_the_bare_face": "2 O and 1 In", "area_angstrom2": 99.6, "film_principal_strains": [0.0374, -0.096], "angle_as_laid_between_film_shortest_in_plane_bond_and_face_shortest_repeat_degrees": 12.0, "k_mesh": [4, 2, 1], "electron_barrier_with_HSE06_edges_eV": 2.08, "ceramic_HSE06_gap_on_its_mesh_eV": 5.46, "barrier_range_over_the_middle_atoms_eV": 0.08, "barrier_definition": "The bulk's HSE06 conduction edge, lined up on the electrostatic potential at the slab's middle atoms, less the slab's r²SCAN+rVV10 Fermi level. The range is the span of those atoms' line-ups. That span is between single sites of a thin, relaxed slab, and isn't the mean's error. In 173 test designs the innermost atoms alone moved the mean by at most about 0.25 eV.", "bulk_HSE06_and_r2SCAN_edges_seconds_on_16_CPUs": 35, "crystals": ["InTaO₄ is indexed in P2/c, with a = 4.831 Å, b = 5.777 Å, c = 5.155 Å, β = 91.3°, as DFT relaxed it. It started from the Crystallography Open Database's entry 4329321, which PET-MAD relaxed first.", "Bi is indexed in R-3m, with a = 4.521 Å, c = 12.034 Å, as DFT relaxed it. It started from the Crystallography Open Database's entry 9009658, which PET-MAD relaxed first."], "structure_relaxed_by_PET_MAD": {"cell_angstrom": [[-5.264, 4.83, 0.0], [-10.091, -9.66, 0.0], [0.0, 0.0, 33.79]], "elements": ["O", "O", "O", "O", "O", "O", "O", "O", "In", "In", "In", "In", "Ta", "Ta", "Ta", "Ta", "O", "O", "O", "O", "O", "O", "O", "O", "O", "O", "O", "O", "O", "O", "O", "O", "Ta", "Ta", "Ta", "Ta", "In", "In", "In", "In", "O", "O", "O", "O", "O", "O", "O", "O", "O", "O", "O", "O", "O", "O", "O", "O", "In", "In", "In", "In", "Ta", "Ta", "Ta", "Ta", "O", "O", "O", "O", "O", "O", "O", "O", "O", "O", "O", "O", "O", "O", "O", "O", "Ta", "Ta", "Ta", "Ta", "In", "In", "In", "In", "O", "O", "O", "O", "O", "O", "O", "O", "Bi", "Bi", "Bi", "Bi", "Bi", "Bi", "Bi", "Bi", "Bi", "Bi", "Bi", "Bi", "Bi", "Bi", "Bi", "Bi", "Bi", "Bi", "Bi", "Bi", "Bi", "Bi", "Bi", "Bi", "Bi", "Bi", "Bi", "Bi", "Bi", "Bi", "Bi", "Bi", "Bi", "Bi", "Bi", "Bi"], "positions_angstrom": [[-7.339, -3.574, 5.5], [-12.494, -3.574, 5.5], [-2.293, 1.256, 5.5], [-7.448, 1.256, 5.5], [-5.435, -1.253, 5.501], [-10.59, -1.253, 5.501], [-10.48, -6.083, 5.501], [-5.544, 3.577, 5.501], [-8.909, -4.828, 6.025], [-14.064, -4.828, 6.025], [-3.864, 0.001, 6.025], [-9.018, 0.001, 6.025], [-6.387, -2.413, 6.626], [-11.542, -2.413, 6.626], [-11.432, -7.243, 6.626], [-6.496, 2.416, 6.626], [-9.958, -3.476, 7.151], [-9.848, -8.306, 7.151], [-4.913, 1.354, 7.151], [-4.803, -3.476, 7.151], [-7.971, -1.352, 7.151], [-7.862, -6.182, 7.151], [-13.017, -6.182, 7.151], [-2.816, -1.352, 7.151], [-5.431, -1.372, 8.292], [-10.586, -1.372, 8.292], [-10.476, -6.201, 8.292], [-5.54, 3.458, 8.292], [-7.345, -3.458, 8.292], [-12.5, -3.458, 8.292], [-2.3, 1.372, 8.292], [-7.455, 1.372, 8.292], [-8.966, -2.415, 8.741], [-8.856, -7.245, 8.741], [-3.92, 2.414, 8.741], [-3.811, -2.415, 8.741], [-6.334, -4.83, 9.555], [-11.489, -4.83, 9.555], [-1.289, -0.0, 9.555], [-6.443, -0.0, 9.555], [-8.215, -1.162, 9.925], [-8.106, -5.992, 9.925], [-13.26, -5.992, 9.925], [-3.06, -1.162, 9.925], [-9.717, -3.668, 9.925], [-9.608, -8.497, 9.925], [-4.672, 1.162, 9.925], [-4.562, -3.668, 9.925], [-7.141, -3.67, 11.294], [-12.3, -3.665, 11.285], [-2.097, 1.156, 11.304], [-7.241, 1.151, 11.314], [-5.637, -1.164, 11.29], [-10.791, -1.159, 11.285], [-10.691, -5.989, 11.302], [-5.748, 3.666, 11.306], [-8.916, -4.827, 11.63], [-14.068, -4.825, 11.641], [-3.867, -0.004, 11.636], [-9.02, -0.003, 11.634], [-6.386, -2.415, 12.47], [-11.552, -2.408, 12.458], [-11.442, -7.245, 12.478], [-6.492, 2.412, 12.486], [-9.929, -3.46, 12.914], [-9.806, -8.268, 12.921], [-4.859, 1.374, 12.929], [-4.764, -3.467, 12.918], [-8.025, -1.388, 12.918], [-7.909, -6.189, 12.915], [-13.067, -6.198, 12.927], [-2.869, -1.396, 12.91], [-5.421, -1.357, 14.066], [-10.565, -1.358, 14.068], [-10.475, -6.174, 14.103], [-5.534, 3.478, 14.099], [-7.367, -3.483, 14.094], [-12.535, -3.454, 14.059], [-2.314, 1.355, 14.104], [-7.453, 1.348, 14.131], [-8.968, -2.424, 14.535], [-8.868, -7.222, 14.55], [-3.929, 2.408, 14.554], [-3.803, -2.416, 14.539], [-6.311, -4.838, 15.228], [-11.535, -4.803, 15.216], [-1.288, 0.002, 15.286], [-6.421, -0.039, 15.283], [-8.084, -1.265, 15.734], [-7.933, -6.077, 15.734], [-13.105, -6.089, 15.732], [-2.964, -1.224, 15.714], [-9.899, -3.584, 15.723], [-9.735, -8.399, 15.731], [-4.843, 1.283, 15.76], [-4.741, -3.542, 15.73], [-12.835, -3.708, 18.172], [-9.804, -0.508, 18.143], [-6.17, 2.972, 18.077], [-13.919, 0.472, 18.155], [-10.532, 3.572, 18.141], [-17.242, -2.903, 18.11], [-13.804, -6.056, 19.785], [-10.512, -2.829, 19.95], [-7.212, 0.505, 19.548], [-14.757, -2.009, 19.689], [-11.486, 1.276, 19.881], [-8.089, 4.466, 19.841], [-16.167, -4.219, 22.666], [-12.803, -0.999, 22.666], [-9.439, 2.221, 22.666], [-11.853, -5.024, 22.666], [-8.489, -1.804, 22.666], [-5.126, 1.416, 22.666], [-13.607, -3.414, 24.278], [-10.244, -0.194, 24.278], [-6.88, 3.026, 24.278], [-14.558, 0.611, 24.278], [-11.194, 3.831, 24.278], [-17.921, -2.609, 24.278], [-14.412, -5.829, 26.677], [-11.048, -2.609, 26.677], [-7.685, 0.611, 26.677], [-15.362, -1.804, 26.677], [-11.999, 1.416, 26.677], [-8.635, 4.636, 26.677], [-16.167, -4.219, 28.29], [-12.803, -0.999, 28.29], [-9.439, 2.221, 28.29], [-11.853, -5.024, 28.29], [-8.489, -1.804, 28.29], [-5.126, 1.416, 28.29]]}, "structure_relaxed_by_DFT": {"cell_angstrom": [[-5.264, 4.83, 0.0], [-10.091, -9.66, 0.0], [0.0, 0.0, 33.79]], "elements": ["O", "O", "O", "O", "O", "O", "O", "O", "In", "In", "In", "In", "Ta", "Ta", "Ta", "Ta", "O", "O", "O", "O", "O", "O", "O", "O", "O", "O", "O", "O", "O", "O", "O", "O", "Ta", "Ta", "Ta", "Ta", "In", "In", "In", "In", "O", "O", "O", "O", "O", "O", "O", "O", "O", "O", "O", "O", "O", "O", "O", "O", "In", "In", "In", "In", "Ta", "Ta", "Ta", "Ta", "O", "O", "O", "O", "O", "O", "O", "O", "O", "O", "O", "O", "O", "O", "O", "O", "Ta", "Ta", "Ta", "Ta", "In", "In", "In", "In", "O", "O", "O", "O", "O", "O", "O", "O", "Bi", "Bi", "Bi", "Bi", "Bi", "Bi", "Bi", "Bi", "Bi", "Bi", "Bi", "Bi", "Bi", "Bi", "Bi", "Bi", "Bi", "Bi", "Bi", "Bi", "Bi", "Bi", "Bi", "Bi", "Bi", "Bi", "Bi", "Bi", "Bi", "Bi", "Bi", "Bi", "Bi", "Bi", "Bi", "Bi"], "positions_angstrom": [[-7.339, -3.574, 5.5], [-12.494, -3.574, 5.5], [-2.293, 1.256, 5.5], [-7.448, 1.256, 5.5], [-5.435, -1.253, 5.501], [-10.59, -1.253, 5.501], [-10.48, -6.083, 5.501], [-5.544, 3.577, 5.501], [-8.909, -4.828, 6.025], [-14.064, -4.828, 6.025], [-3.864, 0.001, 6.025], [-9.018, 0.001, 6.025], [-6.387, -2.413, 6.626], [-11.542, -2.413, 6.626], [-11.432, -7.243, 6.626], [-6.496, 2.416, 6.626], [-9.958, -3.476, 7.151], [-9.848, -8.306, 7.151], [-4.913, 1.354, 7.151], [-4.803, -3.476, 7.151], [-7.971, -1.352, 7.151], [-7.862, -6.182, 7.151], [-13.017, -6.182, 7.151], [-2.816, -1.352, 7.151], [-5.431, -1.372, 8.292], [-10.586, -1.372, 8.292], [-10.476, -6.201, 8.292], [-5.54, 3.458, 8.292], [-7.345, -3.458, 8.292], [-12.5, -3.458, 8.292], [-2.3, 1.372, 8.292], [-7.455, 1.372, 8.292], [-8.966, -2.415, 8.741], [-8.856, -7.245, 8.741], [-3.92, 2.414, 8.741], [-3.811, -2.415, 8.741], [-6.334, -4.83, 9.555], [-11.489, -4.83, 9.555], [-1.289, -0.0, 9.555], [-6.443, -0.0, 9.555], [-8.215, -1.162, 9.925], [-8.106, -5.992, 9.925], [-13.26, -5.992, 9.925], [-3.06, -1.162, 9.925], [-9.717, -3.668, 9.925], [-9.608, -8.497, 9.925], [-4.672, 1.162, 9.925], [-4.562, -3.668, 9.925], [-7.14, -3.666, 11.278], [-12.3, -3.658, 11.264], [-2.097, 1.161, 11.287], [-7.238, 1.158, 11.303], [-5.638, -1.17, 11.269], [-10.789, -1.161, 11.264], [-10.691, -5.995, 11.289], [-5.747, 3.663, 11.29], [-8.917, -4.826, 11.648], [-14.066, -4.826, 11.659], [-3.871, -0.003, 11.656], [-9.02, 0.002, 11.65], [-6.386, -2.414, 12.473], [-11.55, -2.406, 12.458], [-11.44, -7.25, 12.483], [-6.49, 2.417, 12.496], [-9.93, -3.451, 12.901], [-9.804, -8.267, 12.911], [-4.858, 1.38, 12.925], [-4.766, -3.461, 12.909], [-8.023, -1.385, 12.905], [-7.902, -6.185, 12.906], [-13.057, -6.197, 12.919], [-2.864, -1.391, 12.9], [-5.418, -1.336, 14.035], [-10.567, -1.34, 14.049], [-10.467, -6.168, 14.091], [-5.528, 3.496, 14.084], [-7.364, -3.48, 14.081], [-12.534, -3.464, 14.03], [-2.306, 1.351, 14.092], [-7.451, 1.354, 14.127], [-8.967, -2.407, 14.535], [-8.861, -7.222, 14.549], [-3.924, 2.417, 14.561], [-3.806, -2.404, 14.542], [-6.314, -4.833, 15.266], [-11.531, -4.797, 15.233], [-1.283, 0.006, 15.335], [-6.409, -0.032, 15.314], [-8.088, -1.249, 15.717], [-7.924, -6.089, 15.729], [-13.103, -6.078, 15.721], [-2.985, -1.201, 15.7], [-9.903, -3.57, 15.697], [-9.712, -8.4, 15.727], [-4.827, 1.296, 15.755], [-4.752, -3.517, 15.723], [-12.93, -3.588, 18.101], [-9.847, -0.428, 18.165], [-6.257, 3.022, 18.096], [-13.983, 0.548, 18.193], [-10.583, 3.64, 18.132], [-17.341, -2.828, 18.106], [-13.87, -5.928, 19.764], [-10.621, -2.755, 19.95], [-7.244, 0.55, 19.626], [-14.836, -1.946, 19.715], [-11.536, 1.346, 19.904], [-8.149, 4.537, 19.86], [-16.122, -4.254, 22.516], [-12.758, -1.034, 22.516], [-9.395, 2.185, 22.516], [-11.808, -5.059, 22.516], [-8.444, -1.84, 22.516], [-5.081, 1.38, 22.516], [-13.563, -3.449, 24.128], [-10.199, -0.23, 24.128], [-6.835, 2.99, 24.128], [-14.513, 0.575, 24.128], [-11.149, 3.795, 24.128], [-17.876, -2.644, 24.128], [-14.367, -5.864, 26.527], [-11.003, -2.644, 26.527], [-7.64, 0.575, 26.527], [-15.317, -1.84, 26.527], [-11.954, 1.38, 26.527], [-8.59, 4.6, 26.527], [-16.122, -4.254, 28.14], [-12.758, -1.034, 28.14], [-9.395, 2.185, 28.14], [-11.808, -5.059, 28.14], [-8.444, -1.84, 28.14], [-5.081, 1.38, 28.14]]}, "run_times": ["search of a film's placings with PET-MAD (132 atoms): 153 s on 16 vCPUs (AMD EPYC).", "r²SCAN+rVV10 relaxation of a slab, 5 runs (36 to 132 atoms): 76 to 459 s each on 16 vCPUs (AMD EPYC, Intel Xeon).", "r²SCAN+rVV10 levels of a slab (132 atoms): 138 s on 16 vCPUs (AMD EPYC)."]}